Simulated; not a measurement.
{"fragment": "cyclo[CH(SiCl)CHCHCHCH]", "formula": "SiC5H5Cl", "face": "ZrSi₂(021)", "about": "Part of a network of reactions for the thermal atomic layer deposition of ZrSi2 on itself. The slab was cut from the crystal at rev-vdW-DF2's lattice (a = 3.698, b = 14.789, c = 3.674 Å), and is 8.9 Å thick, with its lowest 56% of atoms held and Si outermost. In rev-vdW-DF2 it had the lowest surface energy, by only 2.8%, of 36 endings of 9 low-index faces that aren't polar, each in its smallest cell, at chemical potentials midway between those of the film's equilibria with its two neighbouring solids. In rev-vdW-DF2's tests of this slab with Cl, CO and an adatom, a finer k-mesh than the energies' moved an energy of adsorption by up to 0.02 eV (1.3%), a wider cell (where the site was the same) by 0.03 eV (2.3%), and more held layers by 0.10 eV (7.1%), where the percentages are of those energies' mean size. By rev-vdW-DF2's static energies this ending would take up more Si even at the film's Si-poor limit, so a lone fragment here binds to a face that would probably be partly covered.", "method": "Plane-wave PAW DFT. rev-vdW-DF2 made the structures and vibrations, from starts that learned potentials proposed, and r²SCAN+rVV10, optB88-vdW and RPBE are single points on those structures. optB88-vdW is close kin to rev-vdW-DF2, so their agreement shows little, and RPBE has no dispersion, so it binds large fragments too weakly. A star marks what is adsorbed. Each fragment is alone in its cell on a clean face, where a film that grows is crowded and rough. Energies are electronic, with no zero-point energy unless they say so. The slab is Zr18Si36, with its lowest 30 atoms held, in a cell of 0.92 nm² by 27.5 Å, with a dipole correction. Its k-mesh is 2×2 shifted for structures and 3×3 for energies, which are extrapolated from a Gaussian smearing of 0.2 eV. Each energy had a search for lower electronic states. rev-vdW-DF2's also tested for a magnet, and the other methods have spin only where it found one. Free molecules and solids were relaxed in rev-vdW-DF2 too, in cells and meshes of their own, and each method has one cutoff for them and the slab. Atoms count as bonded within 1.22 times the sum of their covalent radii plus 0.1 Å, and hollows of different stacking aren't told apart. Wavenumbers are with the slab held still, so by the reduced mass the stretch of a bond to one of its atoms is too low, by up to about half where that atom is much the lighter.", "search": "The learned potential PET-MAD relaxed 112 starts, which were made by docking it at random sites. It then tried 96 changes to the lowest. Another learned potential relaxed 144 more starts. DFT relaxed 5 of the proposed structures.", "known_errors": ["Against 9 binding energies of H, O and small molecules on Ru, Rh and Ir, derived from measurements, the mean absolute error was 0.33 eV (29% of the mean size) in rev-vdW-DF2, 0.49 (43%) in r²SCAN+rVV10, 0.33 (29%) in optB88-vdW and 0.29 (25%) in RPBE. In rev-vdW-DF2, all of them were too strong. RPBE's error is mostly that of NH₃ and two alkanes, which it binds too weakly or not at all. In rev-vdW-DF2, 7 differences between them of over 0.2 eV (0.61 on average) were 25% off, and 100% had the right sign. So rev-vdW-DF2 missed our pass mark (0.2 eV and 25%, with differences under 50% off and 85% right in sign). Trends between faces are barely tested. No measured case had a halogen, a precursor or a large ligand, or was on Mo or a compound.", "A random 75 early fragments were searched again, about three times as hard and from another seed. In rev-vdW-DF2 that found a state over 0.1 eV lower (3% of a mean formation energy) in 6 of them, by at most 0.8 eV. The larger ones among them had had about 50 to 65 starts on PET-MAD, where later ones have 112."], "first_starts_that_became_something_else_on_PET-MAD": {"[Cl][Si]1[CH]2[CH][CH][CH][CH]21*": 18, "cyclo[CH(Si)CHCHCHCH]* + Cl*": 7, "(Cp)* + Cl* + Si*": 2, "cyclo[CH(CHCHCH)CHSiCl]*": 1}, "formation_energy_eV": {"reaction": "HCl(g) + SiH4(g) + 5 CH4(g) → cyclo[CH(SiCl)CHCHCHCH]* + 10 H2(g)", "rev-vdW-DF2": 3.89, "r²SCAN+rVV10": 4.51, "optB88-vdW": 3.95, "RPBE": 5.94, "range": "2.05 eV, 45% of their mean size (0.62 eV without RPBE)", "signs": "agree"}, "in_rev-vdW-DF2": {"bonded": "Si to 2 Si and 1 Zr; C to 1 Si (×2)", "bonds_to_the_slab_Å": {"Si2–Si(s)": [2.39, 2.49], "Si2–Zr(s)": [2.84], "C5–Si(s)": [2.01], "C11–Si(s)": [1.97]}, "own_bonds_Å": {"Cl1–Si2": 2.11, "Si2–C3": 1.94, "C3–C5": 1.56, "C5–C7": 1.49, "C7–C9": 1.36, "C3–C11": 1.56, "C9–C11": 1.5}, "bader_charge_e": -1.2, "bader_charges_e": {"Cl1": -0.74, "Si2": 1.2, "C3": -0.6, "C5": -0.51, "C7": -0.09, "C9": -0.1, "C11": -0.55}, "work_function_eV": {"clean": 4.95, "with_it": 4.45}, "d_band_centre_of_the_bonded_atoms_when_clean_eV": 1.29, "largest_move_of_a_slab_atom_Å": 0.21, "poses_and_their_eV_above_it_on_the_structures_mesh": [["Si to 2 Si and 1 Zr; C to 1 Si (×2)", 0.0], ["Si to 1 Si and 1 Zr; C to 1 Si and 1 Zr; H to 1 Zr; C to 1 Si", 0.13], ["Cl to 1 Zr; Si to 2 Si and 2 Zr", 0.14], ["Si to 1 Si and 1 Zr; C to 1 Si", 0.21], ["Si to 1 Si and 1 Zr; C to 1 Si (×2)", 0.25]], "structure_Å": "Cl1 0.00 0.00 2.75; Si2 0.80 1.10 1.13; C3 1.67 2.63 1.95; H4 1.43 2.57 3.03; C5 3.22 2.70 1.82; H6 3.72 2.09 2.58; C7 3.49 4.16 1.93; H8 4.48 4.58 2.16; C9 2.37 4.90 1.73; H10 2.32 5.99 1.76; C11 1.18 4.03 1.46; H12 0.25 4.35 1.95; Zr(s) 1.72 1.68 -1.48; Si(s) -0.98 1.33 -0.44; Si(s) 2.17 -0.69 0.08; Si(s) 4.12 2.16 0.11; Si(s) 1.11 4.22 -0.51"}, "run_times": ["a search for a fragment's poses with the learned potential PET-MAD (66 atoms): 513 s on 16 vCPUs (AMD EPYC).", "relaxations with a learned potential, and not DFT (66 atoms): 27 s on one shared H100.", "rev-vdW-DF2 relaxation of a slab, 6 runs (54 to 66 atoms): 18 to 277 s each on 16 vCPUs (AMD EPYC, Intel Xeon).", "rev-vdW-DF2 single point on a slab, with a search for lower electronic states, 3 runs (54 to 66 atoms): 10 to 330 s each on 16 vCPUs (AMD EPYC, Intel Xeon).", "r²SCAN+rVV10 single point on a slab, with a search for lower electronic states, 2 runs (54 to 66 atoms): 102 to 227 s each on 16 vCPUs (AMD EPYC, Intel Xeon).", "optB88-vdW single point on a slab, with a search for lower electronic states, 2 runs (54 to 66 atoms): 60 to 75 s each on 16 vCPUs (Intel Xeon).", "RPBE single point on a slab, with a search for lower electronic states, 2 runs (54 to 66 atoms): 20 to 42 s each on 16 vCPUs (AMD EPYC, Intel Xeon).", "rev-vdW-DF2 force constants of an adsorbate by finite differences in the DFT code, 2 runs (66 atoms): 398 to 581 s each on 16 vCPUs (Intel Xeon)."]}